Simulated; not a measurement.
{"formula": "Ag2SnTeS2", "space_group": "Imm2", "property": "Seebeck coefficient against doping and temperature", "of": {"carriers": "holes"}, "method": {"name": "Boltzmann equation at a constant relaxation time, on r²SCAN's bands with spin–orbit coupling and without rVV10", "program": "The DFT code and BoltzTraP2 26.3.1", "known_error": "In our tests on 18 doped crystals with gaps under 1 eV in r²SCAN, it missed 76 measured coefficients by 24 μV/K in the median, and nine in ten by under 100."}, "notes": ["BoltzTraP2 interpolated the bands from 271 k-points that symmetry leaves distinct, and misses further points near the edges by about 2 meV.", "The undoped values hang on the gap, and the coefficient above all on the assumption that electrons and holes have the same relaxation time. At 300 K they hold only for a perfect crystal, since a real one's defects can outnumber so few carriers.", "Each mass is that of one parabolic band with as many holes and the same conductivity or Seebeck coefficient. Those are of the holes alone, and count the undoped crystal's own among them.", "While one sign of carrier conducts, the coefficient depends on how the relaxation time changes with energy, and not on its length. The second set of values has scattering in proportion to the density of states, which in doped crystals missed measurements by more, nearly always falling short, and sometimes had the wrong sign.", "The highest power factor is sought among the dopings of 10¹⁷ to 10²¹ per cm³ that give the coefficient the carriers' own sign, and leave the Fermi level within 0.5 eV of the gap.", "Doping only moves the Fermi level in the static crystal's bands, which is crude at 10²¹ per cm³. Phonon drag and polarons are left out, and whether the crystal can be so doped or so heated isn't calculated.", "The remaining notes are on the crystal's structure and ground state.", "r²SCAN+rVV10 puts Cu's and Ag's filled d levels too high, so such a compound's gap is typically 0.6 to 1.1 eV too narrow, and can close."], "caution": "Some of these results are doubtful; see the notes after them.", "structure": {"cell": {"a": 4.295, "b": 12.346, "c": 6.053}, "sites": [["Ag", "4d", 0, 0.3155, 0], ["Sn", "2a", 0, 0, 0.0825], ["Te", "2b", 0, 0.5, 0.284], ["S", "4d", 0, 0.1661, 0.286]], "relaxed_in": "r²SCAN+rVV10", "starting_structure": "a calculated one, made by putting other elements into a structure from the Materials Project or the Crystallography Open Database and relaxing it with the learned potential PET-OMat"}, "values": {"net_doping_per_cm3": [1e+18, 1e+19, 1e+20, 1e+21], "seebeck_coefficient_microvolt_per_K": {"300 K": [497, 302, 134, 35], "600 K": [147, 389, 211, 74], "900 K": [-106, 204, 263, 113]}, "seebeck_coefficient_with_scattering_by_density_of_states_microvolt_per_K": {"300 K": [420, 230, 82, 5], "600 K": [-345, 112, 153, 17], "900 K": [-207, -244, 109, 39]}, "seebeck_coefficient_by_axis_microvolt_per_K": {"a": {"300 K": [490, 296, 128, 29], "600 K": [261, 384, 202, 63], "900 K": [-51, 256, 252, 100]}, "b": {"300 K": [457, 266, 115, 125], "600 K": [-380, 298, 343, 222], "900 K": [-262, -168, 426, 267]}, "c": {"300 K": [520, 325, 152, 38], "600 K": [88, 406, 229, 75], "900 K": [-116, 189, 274, 109]}}, "conductivity_over_relaxation_time_1e18_per_ohm_m_s": {"300 K": [0.057, 0.56, 4.6, 29], "600 K": [0.087, 0.43, 3.9, 27], "900 K": [0.56, 0.54, 3.4, 25]}, "conductivity_over_relaxation_time_by_axis_1e18_per_ohm_m_s": {"a": {"300 K": [0.13, 1.3, 10, 55], "600 K": [0.16, 0.92, 8.3, 51], "900 K": [0.86, 1.0, 6.8, 47]}, "b": {"300 K": [0.0016, 0.015, 0.094, 2.1], "600 K": [0.025, 0.016, 0.13, 3.3], "900 K": [0.27, 0.12, 0.25, 4.6]}, "c": {"300 K": [0.038, 0.38, 3.5, 29], "600 K": [0.079, 0.34, 3.3, 27], "900 K": [0.54, 0.49, 3.0, 24]}}, "undoped_seebeck_coefficient_microvolt_per_K": {"300 K": -353, "600 K": -187, "900 K": -137}, "undoped_seebeck_coefficient_with_scattering_by_density_of_states_microvolt_per_K": {"300 K": -621, "600 K": -300, "900 K": -197}, "undoped_seebeck_coefficient_by_axis_microvolt_per_K": {"a": {"300 K": -166, "600 K": -101, "900 K": -93}, "b": {"300 K": -667, "600 K": -360, "900 K": -259}, "c": {"300 K": -459, "600 K": -219, "900 K": -143}}, "undoped_conductivity_over_relaxation_time_1e18_per_ohm_m_s": {"300 K": 0.0011, "600 K": 0.11, "900 K": 0.6}, "undoped_conductivity_over_relaxation_time_by_axis_1e18_per_ohm_m_s": {"a": {"300 K": 0.0016, "600 K": 0.16, "900 K": 0.9}, "b": {"300 K": 0.0006, "600 K": 0.059, "900 K": 0.31}, "c": {"300 K": 0.0011, "600 K": 0.11, "900 K": 0.59}}, "undoped_carriers_of_each_sign_per_cm3": {"300 K": 3900000000000000.0, "600 K": 4.7e+17, "900 K": 3.3e+18}, "fermi_level_below_the_valence_band_top_eV": {"300 K": [-0.09, -0.02, 0.05, 0.26], "600 K": [-0.23, -0.12, 0.01, 0.24], "900 K": [-0.31, -0.23, -0.04, 0.21]}, "conductivity_mass_in_electron_masses": {"300 K": [0.49, 0.51, 0.61, 0.98], "600 K": [0.66, 0.67, 0.72, 1.0], "900 K": [0.81, 0.81, 0.85, 1.1]}, "seebeck_mass_in_electron_masses": {"300 K": [1.0, 1.0, 1.1, 1.2], "600 K": [1.1, 1.1, 1.1, 1.3], "900 K": [1.2, 1.2, 1.2, 1.4]}, "highest_power_factor_over_relaxation_time_1e10_W_per_m_K2_s": {"300 K": 8.3, "600 K": 19, "900 K": 32}, "doping_at_that_power_factor_per_cm3": {"300 K": 8e+19, "600 K": 2e+20, "900 K": 7e+20}, "seebeck_coefficient_at_that_power_factor_microvolt_per_K": {"300 K": 148, "600 K": 158, "900 K": 134}, "gap_of_these_bands_eV": 0.38}, "ground_state": {"method": "r²SCAN+rVV10", "program": "dft", "energy_above_hull_meV_per_atom": 67, "magnetic_order": "none"}, "notes_on_the_results": {"notes": ["The undoped crystal's own electrons and holes change the coefficient by 10 μV/K or more up to 10¹⁹ per cm³ at 600 K and up to 10¹⁹ at 900 K, and the second set's often at heavier doping and lower temperature too. Those values, of which some even have their sign reversed, hang on the gap, and on giving electrons and holes the same relaxation time. r²SCAN usually makes a gap too narrow. HSE06 gives these bands a gap of 0.94 eV.", "The bands have a gap of 0.38 eV, against a gap of 0.37 eV without spin–orbit coupling.", "Within 0.3 eV of their top, the valence bands have maxima at Γ (one valley) and at Γ (one valley, 0.21 eV lower).", "The values without an axis are for grains of all orientations side by side. It can conduct under 5% as well along b as it does at best, so the coefficient there is of little use, and a few carriers of the other sign can set it."]}, "run_times": {"this_property": ["r²SCAN single point, 2 runs (6 atoms): 9 s (72 k-points) and 19 s (243 k-points) on 4 vCPUs.", "r²SCAN single point with band energies, 4 runs (6 atoms, 135 k-points): from 8 s (bands at 8 k-points) to 14 s (bands at 5 k-points) on 4 vCPUs, summing to 43 s.", "r²SCAN+SOC single point with band energies, 4 runs (6 atoms, 120 k-points): from 17 s (bands at 44 k-points) to 23 s (bands at 94 k-points) on 16 vCPUs (AMD EPYC), summing to 84 s.", "BoltzTraP2, band interpolation and Boltzmann transport (6 atoms, 10 bands, 271 irreducible k-points): 28 s on 4 vCPUs (AMD EPYC).", "BoltzTraP2, band interpolation and search for valleys (6 atoms, 10 bands, 271 irreducible k-points): 25 s on 4 vCPUs (AMD EPYC).", "Together these used 31 vCPU-minutes."]}}